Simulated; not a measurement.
{"formula": "TaAsO4", "space_group": "Pnna", "property": "band gap under pressure", "method": {"name": "r²SCAN, from cells of slightly less and more volume with the shape and atoms relaxed, at 0 K", "program": "dft", "known_error": "In our tests of r²SCAN on nine mostly stiff crystals without moments, the gap's dE/d ln V was on average 1.0 eV from the measured one and its dE/dP 7 meV per GPa, though a soft crystal's error per GPa can be many times that."}, "notes": ["The slopes leave out spin–orbit coupling, which can change them.", "The remaining notes are on the crystal's structure and ground state.", "In a wide-gap oxide of Ti, V, Nb, Ta, Mo or W, the gap in r²SCAN is typically 0 to 15% below the measured edge of absorption, by our tests."], "caution": "Some of these results are doubtful; see the notes after them.", "structure": {"cell": {"a": 5.454, "b": 11.711, "c": 5.003}, "sites": [["Ta", "4d", 0.1267, 0.25, 0.25], ["As", "4c", 0.25, 0, 0.6511], ["O", "8e", 0.088, 0.0899, 0.4153], ["O", "8e", 0.1463, 0.6999, 0.5077]], "relaxed_in": "r²SCAN", "starting_structure": "a calculated one from the Materials Project"}, "values": {"gap_slope_with_pressure_meV_per_GPa": 38.9, "gap_slope_with_log_volume_eV": -3.62, "least_direct_gap_slope_with_log_volume_eV": -4.53, "hydrostatic_bulk_modulus_GPa": 93.2}, "ground_state": {"method": "r²SCAN", "program": "dft", "energy_above_hull_meV_per_atom": 52, "band_gap_eV": 3.35, "band_gap_with_spin_orbit_eV": 3.31, "magnetic_order": "none"}, "notes_on_the_results": {"notes": ["With 2% less and more volume (steps of 0.02 in ln V), and the shape and atoms relaxed, the pressure changes by +1.92 and −1.80 GPa, which is a bulk modulus of 93.2 GPa. Each 1% of volume changes a by 0.25%, b by 0.31% and c by 0.44%.", "The r²SCAN gap changes by +71 meV when squeezed and by −74 meV when stretched, so dE/d ln V is −3.62 eV and dE/dP is 38.9 meV per GPa.", "The least direct gap changes by +92 meV when squeezed and by −90 meV when stretched, so its dE/d ln V is −4.53 eV and its dE/dP is 48.6 meV per GPa.", "A small strain leads to a lower energy, so the structure may be unstable, and these results are for it with its symmetry kept.", "The remaining notes are on the crystal's structure and ground state.", "Another structure of this formula, one built by analogy with a form of BiTaO₄, in space group P-1, lies 28 meV per atom below the crystal."]}, "run_times": {"this_property": ["r²SCAN relaxation in a fixed cell, 6 runs (24 atoms, 144 k-points): from 20 s (2 steps) to 38 s (6 steps) on 16 vCPUs (Intel Xeon), summing to 2.8 min.", "r²SCAN single point with band energies, 3 runs (24 atoms, 36 k-points, bands at 35 k-points): 9 to 14 s each on 16 vCPUs, summing to 33 s.", "Together these used 53 vCPU-minutes."]}}